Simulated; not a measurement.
{"formula": "InF3", "space_group": "Pnma", "property": "effective masses", "method": {"name": "r²SCAN without spin–orbit coupling or phonons, as the bare bands' conductivity masses, averaged over each edge's carriers at 300 K", "program": "The DFT code and BoltzTraP2 26.3.1", "known_error": "We have no test on bands as narrow as its holes', whose masses depend strongly on the functional, and whose real carriers often hop as small polarons, while in our tests the electrons' masses of 12 semiconductors were 8% off HSE06's."}, "notes": ["A carrier's mass is the harmonic mean over directions.", "The distance to the next band is the least at one k-point, among the states within 0.1 eV of the edge.", "Coordinates of k are in the reciprocal axes of the conventional cell.", "The remaining notes are on the crystal's structure and ground state.", "The gap of a halide in r²SCAN is typically 25 to 35% too narrow, by our tests."], "structure": {"cell": {"a": 5.738, "b": 7.929, "c": 5.443}, "sites": [["In", "4a", 0, 0, 0], ["F", "4c", 0.025, 0.25, 0.1111], ["F", "8d", 0.1962, 0.0551, 0.69]], "relaxed_in": "r²SCAN", "starting_structure": "a calculated one from the Alexandria database"}, "values": {"electron_mass_mₑ": 0.51, "electron_masses_by_direction_mₑ": {"along a": 0.5, "along b": 0.51, "along c": 0.52}, "electron_density_of_states_mass_mₑ": 0.5, "effective_density_of_conduction_states_at_300_K_per_cm3": 9e+18, "conduction_bottom_at": "Γ", "distance_to_the_next_conduction_band_eV": 2.24, "hole_mass_mₑ": 3.8, "hole_masses_by_direction_mₑ": {"along b": 3.0, "along a": 4.3, "along c": 4.7}, "hole_density_of_states_mass_mₑ": 11, "effective_density_of_valence_states_at_300_K_per_cm3": 8.8e+20, "valence_top_at": "zone-boundary point k = (0.5, 0, 0.5)", "distance_to_the_next_valence_band_eV": 0.0}, "ground_state": {"method": "r²SCAN", "program": "dft", "energy_above_hull_meV_per_atom": 0, "magnetic_order": "none"}, "notes_on_the_results": {"notes": ["Two bands meet at the valence top, to within 5 meV."]}, "run_times": {"this_property": ["r²SCAN single point with band energies (16 atoms, 36 k-points, bands at 50 k-points): 12 s on 4 vCPUs (AMD EPYC).", "r²SCAN single point with band energies, 4 runs (16 atoms, 36 k-points): from 9 s (bands at 246 k-points) to 15 s (bands at 320 k-points) on 16 vCPUs (AMD EPYC), summing to 45 s.", "BoltzTraP2, band interpolation and Boltzmann transport (16 atoms, 17 bands, 516 irreducible k-points): 9 s on 4 vCPUs (AMD EPYC).", "Together these used 13 vCPU-minutes."]}}